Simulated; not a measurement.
{"formula": "LiCuCO3", "space_group": "P2_1/c", "property": "point defect", "of": {"defect": "Li on Cu's site"}, "method": {"name": "HSE06 supercell at one k-point, with the atoms held where r²SCAN left them after a search in PBEsol, and corrected for its size", "program": "VASP 6.6.1, with our DFT code for the band gap and the permittivities, and pydefect 0.10.1 for the correction"}, "notes": ["Charges from +2 to −2 were calculated, in a supercell of 144 atoms whose images lie 9.3 Å apart. There, at one mean-value k-point, away from Γ, VASP relaxed 16 defect structures with PBEsol, and then, with r²SCAN, the best at each charge that the defect held. A relaxation stops, often at its first step in the second functional, once it is predicted to gain under 4 meV more in the first or 8 meV in the second, and that gain is counted. One that runs out of steps may have up to 50 meV left. The size correction (after Kumagai and Oba) uses a static permittivity of 6.3 to 9.9 by axis.", "An electron that might trap itself beside it wasn't sought.", "The remaining notes are on the crystal's structure and ground state.", "r²SCAN binds monovalent Cu in oxides too weakly against divalent Cu and the metal, by about 0.1 eV for each Cu atom in our test against measurement. So it makes Cu₂O unstable against CuO and Cu, though the real one is stable.", "r²SCAN puts Cu's and Ag's filled d levels too high, so such a compound's gap is typically 0.8 to 1.5 eV too narrow, and can close."], "caution": "Some of these results are doubtful; see the notes after them.", "structure": {"cell": {"a": 4.636, "b": 3.035, "c": 16.637, "beta": 95.21}, "sites": [["Li", "4e", 0.1754, 0.2492, 0.0609], ["Cu", "4e", 0.2976, 0.67, 0.7225], ["C", "4e", 0.2844, 0.17, 0.3831], ["O", "4e", 0.142, -0.0033, 0.3202], ["O", "4e", 0.1524, 0.2425, 0.445], ["O", "4e", 0.4417, 0.7386, 0.6177]], "relaxed_in": "r²SCAN", "starting_structure": "a calculated one from the Alexandria database"}, "values": {"stable_charges": null, "transition_levels": null}, "ground_state": {"method": "r²SCAN", "program": "our DFT code", "energy_above_hull_meV_per_atom": 35, "magnetic_order": "none"}, "notes_on_the_results": {"notes": ["VASP then ran HSE06 on four of the defect's structures and on the perfect cell, with the atoms held. Those are the states that were stable in r²SCAN or might become so, and the hybrid hasn't tested any other charge. The valence-band top is the perfect cell's highest level, moved by r²SCAN's step from its k-point to the true top, and the gap of 3.6 eV is HSE06's by our DFT code.", "Its levels in HSE06 aren't settled, since the study in r²SCAN, with self-interaction taken out, traps a hole on it, and the hybrid binds it less than that study does, and by under 0.6 eV if at all, on a structure from that study.", "Counting from the valence-band top, the study from r²SCAN's energies, in the same gap, has (+1/0) at 0.50 eV; (0/−2) at 2.84 eV. That study's energy at a charge of +1 isn't plain r²SCAN's, whose self-interaction tends to spread a carrier. The trapped hole's energy is taken from its orbital, as calculated in the same structure without that carrier. Not all of that study's levels are settled.", "These further numbers aren't settled. By HSE06's own states, at +1, 0, −1 and −2, (+1/0) lies 0.04 eV above the valence-band top, and (0/−2) lies 0.74 eV below the conduction-band bottom.", "The remaining notes are on the crystal's structure and ground state.", "Learned potentials relaxed some other structures of this formula and put them higher, and DFT didn't calculate them, so one may still be lower."], "on_the_method": {"known_error": "This sort of defect wasn't checked systematically, but donors' levels deeper than 0.1 eV were 0.3 eV from measured ones on average, and anion vacancies' 0.5 eV."}}, "run_times": {"this_property": ["Our DFT code, r²SCAN single point (24 atoms, 40 k-points): 17 s on 4 vCPUs (Intel Xeon).", "Our DFT code, HSE06 single point with band energies (24 atoms, 50 k-points, bands at 1 k-point): 60 s on 16 vCPUs (AMD EPYC).", "Our DFT code, r²SCAN single point with band energies (24 atoms, 100 k-points, bands at 4 k-points): 6 s on 16 vCPUs (AMD EPYC).", "Our DFT code, r²SCAN DFPT Γ-point phonons, permittivity and Born charges with their ground state (24 atoms, 70 k-points, further k-points of its own for the field's response): 49 s on 16 vCPUs (AMD EPYC).", "pydefect, finite-size charge corrections, 22 runs: 2 to 18 s each on 4 vCPUs (AMD EPYC), summing to 1.7 min.", "Its runs, timed or not, include those on the perfect crystal, and the semilocal search for the defect's structures."]}}